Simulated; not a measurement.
{"material": "amorphous As₃₆Ge₂₇Te₃₇", "nominal_atomic_percent": {"As": 36.0, "Ge": 27.0, "Te": 37.0}, "how_its_cells_were_made": "A learned potential (a NEP) cooled 6 melts of about 100 atoms (starting temperature 1200 K) at 0.7 K/ps, under 0.3 GPa, and another, PET-MAD, annealed them. VASP, in r²SCAN+rVV10 without spin, then relaxed each glass's atoms and volume at 0 K. The melts were cooled under a load, which was chosen to bring six trial glasses near their measured densities. So fast a quench leaves more disorder than a real glass has, and the composition may really crystallise or unmix.", "cell": "Number 4 of 6. One cell's values scatter about the glass's.", "atoms_in_the_cell": {"As": 36, "Ge": 27, "Te": 37}, "structure": {"method": "A learned potential's quench, last relaxed in r²SCAN+rVV10 by our DFT code.", "cubic_cell_side_angstrom": 14.354, "positions_angstrom": {"As": [[1.4, 10.12, 10.84], [11.13, 14.02, 8.16], [14.23, 3.45, 10.1], [5.41, 7.62, 12.82], [2.29, 3.42, 0.98], [6.26, 2.2, 3.89], [7.98, 9.81, 13.3], [1.93, 7.05, 0.11], [10.85, 1.15, 2.65], [5.6, 4.56, 3.56], [10.62, 0.04, 5.8], [5.89, 7.28, 6.41], [13.35, 0.62, 7.73], [4.73, 6.0, 8.15], [8.03, 4.19, 6.7], [14.01, 13.92, 9.82], [8.34, 2.21, 5.29], [11.1, 1.81, 0.25], [3.76, 5.31, 0.4], [8.76, 12.83, 5.87], [14.14, 1.19, 13.28], [0.04, 7.12, 4.09], [9.45, 14.32, 13.92], [11.48, 10.53, 5.03], [3.91, 9.95, 1.8], [7.21, 0.33, 6.53], [7.25, 5.77, 5.0], [5.05, 13.6, 11.31], [8.93, 14.0, 1.97], [6.25, 9.5, 11.47], [14.29, 13.01, 6.51], [10.19, 1.85, 8.8], [10.67, 1.66, 11.22], [6.86, 8.08, 0.4], [10.61, 10.93, 7.3], [13.5, 7.0, 8.35]], "Ge": [[3.62, 8.81, 14.0], [8.62, 6.46, 14.27], [7.43, 1.63, 1.77], [11.04, 12.43, 13.64], [9.55, 11.49, 3.63], [0.3, 1.11, 2.82], [5.86, 3.82, 7.75], [1.49, 9.1, 4.48], [12.32, 12.81, 5.06], [6.17, 10.82, 2.26], [2.65, 12.46, 3.66], [5.05, 10.05, 5.5], [3.59, 4.04, 4.9], [1.93, 6.27, 12.12], [9.9, 8.57, 7.44], [9.06, 3.17, 0.71], [13.11, 1.47, 11.06], [12.77, 4.65, 8.52], [3.92, 1.76, 2.0], [12.02, 9.66, 10.6], [12.87, 6.61, 5.98], [7.92, 0.87, 8.89], [7.49, 8.49, 7.86], [10.84, 4.16, 12.12], [11.3, 7.64, 9.28], [11.78, 6.34, 1.37], [1.93, 0.47, 9.83]], "Te": [[0.55, 10.82, 2.73], [6.67, 11.92, 14.27], [3.74, 4.4, 12.24], [3.67, 13.01, 9.15], [2.16, 2.83, 8.54], [6.33, 10.8, 7.82], [2.51, 10.33, 6.55], [7.92, 9.39, 3.66], [10.35, 5.16, 9.61], [13.62, 12.91, 13.32], [9.34, 5.29, 2.24], [4.28, 2.04, 6.6], [12.64, 13.48, 2.54], [10.39, 7.14, 5.36], [2.63, 7.88, 10.18], [13.93, 4.97, 12.18], [12.86, 3.95, 6.02], [1.46, 4.0, 3.38], [12.84, 8.51, 2.46], [3.59, 7.88, 3.31], [8.06, 4.27, 12.83], [10.91, 7.3, 13.36], [2.63, 5.82, 6.56], [5.47, 12.64, 4.09], [7.46, 13.25, 10.58], [10.21, 11.4, 11.27], [6.3, 2.63, 9.99], [1.56, 0.21, 5.12], [2.24, 0.69, 12.4], [5.62, 1.3, 14.33], [10.49, 10.59, 1.11], [2.94, 10.98, 12.77], [2.24, 14.04, 1.45], [13.1, 4.2, 1.41], [13.13, 10.45, 8.34], [7.59, 7.56, 10.3], [13.82, 9.26, 12.43]]}}, "density": {"method": "The volume that VASP's r²SCAN+rVV10 gave after the learned potential's quench.", "known_error": "It was about 4% under the measured density in 32 chalcogenide glasses and films.", "g_per_cm3": 5.27}, "thermal_conductivity": {"method": "Calculated by the harmonic theory of Allen and Feldman, in r²SCAN+rVV10 without spin, by our plane-wave PAW DFT code. That relaxed the cell's atoms again at its volume, to 0.003 eV/Å, and found its force constants by perturbation theory, at 300 eV and Γ. They were interpolated to 4×4×4 wavevectors. The long-ranged forces of the Born charges are left out in this cell, where the filled and empty levels at that k-point, which may be a defect's, lie within 0.5 eV, and the levels there are smeared by 0.05 eV. A mode's diffusivity sums its couplings to the others by the heat flux, and we gave that sum's delta function a Gaussian's standard deviation of 0.37 meV, which is four spacings of the lower half of the modes. The modes have Bose–Einstein statistics, and the structure is frozen at every temperature. Anharmonicity, the long free paths of sound waves, any electrons' heat and a film's interfaces are left out.", "known_error": "It usually reads low, and it failed its check on changes. For about 35 chalcogenide glasses and films at room temperature, it gave a median of about 0.75 of the measured value, and 0.6 to 1.15 for eight in ten. Most bulk selenides read about 0.7, as did Ge₂Sb₂Te₅, the best-measured film, while one laboratory's films and two Te-rich glasses mostly read high. It followed the changes among bulk Ge–Ga–Se glasses, but among like tellurides it did worse than assuming none. Other temperatures are unchecked, and many such glasses soften or crystallise below 600 K.", "cautions": ["Some of these results are doubtful; see the notes after them."], "at_300_k_w_per_m_k": 0.158, "along_x_y_and_z_at_300_k_w_per_m_k": [0.171, 0.153, 0.149], "by_temperature_w_per_m_k": {"100 K": 0.145, "150 K": 0.152, "200 K": 0.155, "250 K": 0.157, "300 K": 0.158, "400 K": 0.159, "500 K": 0.159, "600 K": 0.159}, "notes_on_the_results": {"cautions": ["In this cell, some interpolated modes away from Γ are imaginary, and are left out."]}}, "run_times": ["r²SCAN+rVV10 relaxation, perturbation theory and Allen–Feldman sums in our DFT code (100 atoms): 974 s on 16 vCPUs (AMD EPYC)."]}